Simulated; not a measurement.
{"formula": "Ba2V4Te3O18", "space_group": "C2/c", "property": "relaxed structure and ground state", "method": {"name": "HSEsol", "program": "dft", "in_general": "The crystal is relaxed with density functional theory in a plane-wave PAW code, using HSEsol, a hybrid of PBEsol with a quarter of exact exchange at short range, with spin. DFT starts from a learned potential's guess (PET-MAD or PET-OMat) where that lies near the starting structure, and from the starting structure too where the guess goes far. A few collinear magnetic orders are tried wherever a moment survives, and the relaxation keeps the starting symmetry unless such an order lowers it. All this is at 0 K, for perfectly ordered crystals, without zero-point energy, spin–orbit coupling, a Hubbard U or long-range dispersion forces. Here r²SCAN relaxes each crystal first and searches its magnetic orders. HSEsol then relaxes it again on a coarser k-mesh, and its energy is corrected to the usual mesh by the change that r²SCAN shows between the two. In HSE06, where we tested it, that leaves an error of about 2 meV per atom in an insulator, and up to 20 in a metal. Where both functionals give a crystal no moments and a gap of over 0.15 eV, and r²SCAN shows that the coarser mesh displaces its structure, that is corrected in the same way.", "caveats": ["HSEsol keeps HSE06's screening length, which HSE06's authors chose partly by its agreement with 13 solids' measured band gaps, and this crystal may have been among them."]}, "values": {"volume_Å3_per_atom": 14.85, "density_g_per_cm3": 4.76, "formation_energy_eV_per_atom": -2.184, "band_gap_eV": 4.23, "least_direct_gap_eV": 4.27, "magnetic_order": "none"}, "structure": {"cell": {"a": 19.693, "b": 5.616, "c": 14.689, "beta": 99.13}, "sites": [["Ba", "8f", 0.1641, 0.0756, 0.2931], ["V", "8f", 0.0168, 0.1025, 0.1005], ["V", "8f", 0.2268, 0.0295, 0.0891], ["Te", "4e", 0, 0.6363, 0.25], ["Te", "8f", 0.1101, 0.3969, 0.9677], ["O", "8f", 0.0266, 0.1801, 0.9817], ["O", "8f", 0.0439, 0.1414, 0.6848], ["O", "8f", 0.0537, 0.2253, 0.3774], ["O", "8f", 0.0793, 0.2778, 0.1471], ["O", "8f", 0.0903, 0.3123, 0.8428], ["O", "8f", 0.1678, 0.1233, 0.9878], ["O", "8f", 0.1958, 0.1821, 0.6444], ["O", "8f", 0.1936, 0.4271, 0.4336], ["O", "8f", 0.2371, 0.2537, 0.1603]], "relaxed_in": "HSEsol", "starting_structure": "a measured one from the Crystallography Open Database", "before_relaxation": {"space_group": "C2/c", "cell": {"a": 19.81, "b": 5.619, "c": 14.817, "beta": 98.87}, "sites": [["Ba", "8f", 0.164, 0.0646, 0.2953], ["V", "8f", 0.0176, 0.0934, 0.1012], ["V", "8f", 0.2258, 0.0166, 0.0868], ["Te", "4e", 0, 0.6253, 0.25], ["Te", "8f", 0.1101, 0.3997, 0.9691], ["O", "8f", 0.0253, 0.1855, 0.9816], ["O", "8f", 0.0456, 0.155, 0.6861], ["O", "8f", 0.0528, 0.2106, 0.3734], ["O", "8f", 0.0802, 0.2718, 0.1486], ["O", "8f", 0.0906, 0.3262, 0.8438], ["O", "8f", 0.1667, 0.1241, 0.9864], ["O", "8f", 0.1944, 0.2002, 0.6409], ["O", "8f", 0.1944, 0.4144, 0.4371], ["O", "8f", 0.237, 0.2387, 0.1606]]}}, "measured": ["Measured at an unlisted temperature: a = 19.810 Å, b = 5.619 Å, c = 14.817 Å and β = 98.87° (Liang et al., Journal of Solid State Chemistry, 2017; COD 1560485). The relaxed volume is 1.6% smaller. In the measured cell, the relaxed fractional coordinates put every atom within 0.12 Å of its measured place."], "notes_on_the_results": {"notes": ["Relaxed Ba₂V₄Te₃O₁₈: space group C2/c, 54 atoms in the primitive cell, 14.85 Å³ per atom, 4.76 g/cm³", "Neighbours: Ba has 10 O at 2.66 to 3.08 Å. V1 has 5 O (2 at 1.63 to 1.64, 2 at 1.84 to 1.87 and 1 at 2.09 Å, the nearest two 106° apart) [VO₅ square pyramid]. V2 has 4 O at 1.61 to 1.81 Å [VO₄ tetrahedron, uneven bonds, angles 105 to 115°]. Te1 and Te2 have 4 O at 1.87 to 2.08 Å. O1 has 2 V at 1.84 and 2.09 Å and 1 Te at 2.08 Å. O2, O6 and O8 have 1 V at 1.75 to 1.87 Å, 1 Te at 1.87 to 2.05 Å (V–O–Te 130 to 136°) and 1 Ba at 2.85 to 3.06 Å. O3 and O4 have 1 V at 1.63 to 1.64 Å and 1 Ba at 2.75 to 2.80 Å. O5 has 2 Te at 1.87 and 2.08 Å (129° apart) and 1 Ba at 2.78 Å. O7 and O9 have 1 V at 1.61 to 1.63 Å and 2 Ba at 2.66 to 3.08 Å. The shortest V–V distance is 3.14 Å and Ba–V 3.43 Å.", "DFT ends in this structure both from the starting structure and from a learned potential's guess. Those two relaxations were in r²SCAN, from whose result HSEsol went on.", "Formation energy: −2.184 eV per atom, from bcc Ba (space group Im-3m), bcc V (space group Im-3m, ferromagnetic in the lowest state that our search found in HSEsol, unlike the real metal), trigonal Te (space group P3_121) and O₂ molecules.", "Magnetism: no moments.", "r²SCAN had relaxed the crystal to 15.30 Å³ per atom.", "Band gap (HSEsol): 4.23 eV, indirect, from the zone-boundary point k = (0.5, 0.5, 0) to a point near k = (0, 0.15, 0). The least direct gap is 4.27 eV, at the zone-boundary point k = (0.5, 0.5, 0). On this structure r²SCAN's gap is 3.26 eV, and its least direct gap is 3.29 eV. Here k is in the reciprocal axes of the conventional cell."]}, "run_times": {"this_calculation": ["The learned potential PET-OMat, first guess at the structure, which DFT may not use (54 atoms): 11 s on 4 vCPUs (Intel Xeon).", "r²SCAN single point, 4 runs (54 atoms): from 15 s (15 k-points, spin-polarised) to 79 s (60 k-points) on 16 vCPUs, summing to 2.6 min.", "r²SCAN single point (54 atoms, 9 k-points): 23 s on 4 vCPUs (AMD EPYC).", "r²SCAN relaxation, 2 runs (54 atoms): 28 s (15 k-points, 10 steps) and 28 s (10 k-points, 8 steps) on 16 vCPUs.", "HSEsol relaxation (54 atoms, 9 k-points, 8 steps): 16 min on 32 vCPUs (AMD EPYC).", "r²SCAN single point with band energies, 2 runs (54 atoms, 15 k-points): 38 s (bands at 32 k-points) and 53 s (bands at 38 k-points) on 16 vCPUs (Intel Xeon).", "HSEsol single point with band energies (54 atoms, 10 k-points, bands at 3 k-points): 3.8 min on 32 vCPUs (AMD EPYC).", "Together these used 12 vCPU-hours."]}}